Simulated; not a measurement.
{"formula": "Sr6CaZr(BO3)6", "space_group": "R-3", "property": "point defect", "of": {"defect": "Al on Zr's site"}, "method": {"name": "DD-RSH-CAM supercell at one k-point, with the atoms held where r²SCAN left them after a search in PBEsol, and corrected for its size", "program": "VASP 6.6.1, with our DFT code for the band gap and the permittivities, and pydefect 0.10.1 for the correction", "known_error": "Four deep acceptors' levels were 0.4 to 1.2 eV deeper than measured."}, "notes": ["Charges from +1 to −1 were calculated, in a supercell of 128 atoms whose images lie 12.3 Å apart. There, at one mean-value k-point, away from Γ, VASP relaxed eight defect structures with PBEsol, and then, with r²SCAN, the best at each charge that the defect held. A relaxation stops, often at its first step in the second functional, once it is predicted to gain under 4 meV more in the first or 8 meV in the second, and that gain is counted. One that runs out of steps may have up to 50 meV left. The size correction (after Kumagai and Oba) uses a static permittivity of 11.7 to 12.0 by axis.", "VASP then ran DD-RSH-CAM on three of the defect's structures and on the perfect cell, with the atoms held. Those are the states that were stable in r²SCAN or might become so, and the hybrid hasn't tested any other charge. The valence-band top is the perfect cell's highest level, moved by r²SCAN's step from its k-point to the true top, and the gap of 8.3 eV is DD-RSH-CAM's by our DFT code. DD-RSH-CAM's share of exact exchange falls from 100% at short range to 33% at long range, which is the inverse of the crystal's electronic permittivity, and is half way between at 0.3 Å. Where a band edge is made of d levels whose shell isn't full, DD-RSH-CAM's gap can be far too wide: by 1 to 3 eV in the monoxides from MnO to NiO (Liu et al., 2020, J. Phys.: Condens. Matter 32, 015502). In our tests it is 0.7 eV too wide in TiO₂, whose shell is empty, and in LiCoO₂, whose cobalt has no moment, it is 6.5 eV where HSE06 gives 4.2.", "Only the nearest neighbours are listed, so longer bonds may be left out.", "The remaining notes are on the crystal's structure and ground state.", "The gap in r²SCAN is typically 20 to 30% too narrow, by our tests."], "caution": "Some of these results are doubtful; see the notes after them.", "structure": {"cell": {"a": 12.298, "c": 9.349}, "sites": [["Sr", "18f", 0.0365, 0.4664, 0.3133], ["Ca", "3a", 0, 0, 0], ["Zr", "3b", 0, 0, 0.5], ["B", "18f", 0.0598, 0.1968, 0.2371], ["O", "18f", 0.006, 0.264, 0.1906], ["O", "18f", 0.0353, 0.8673, 0.1531], ["O", "18f", 0.0449, 0.1601, 0.3819]], "relaxed_in": "r²SCAN", "starting_structure": "a calculated one from the Materials Cloud three-dimensional crystals database, as copied in the data set Massive Atomic Diversity"}, "values": {"host_band_gap_eV": 8.28, "stable_charges": [0, -1], "further_charges_may_be_stable": true, "transition_levels": [{"charges": "0/-1", "above_valence_band_eV": 2.24, "below_conduction_band_eV": 6.04}]}, "ground_state": {"method": "r²SCAN", "program": "our DFT code", "energy_above_hull_meV_per_atom": 0, "magnetic_order": "none"}, "notes_on_the_results": {"notes": ["As the Fermi level rises through the gap, the defect's charge goes from 0 to −1. (0/−1) lies 2.24 eV above the valence-band top and 6.04 eV below the conduction-band bottom. No positive state was found to be stable in the gap (but no starting structure put a second hole into the first one's distortion).", "Counting from the valence-band top, the study from r²SCAN's energies, in HSE06's gap of 6.1 eV, has (0/−1) at 1.54 eV. That puts (0/−1) 4.54 eV below HSE06's conduction-band bottom. That study's energy at a charge of 0 isn't plain r²SCAN's, whose self-interaction tends to spread a carrier. The trapped hole's energy is taken from its orbital, as calculated in the same structure without that carrier.", "At a charge of −1, it has 6 O at 1.93 Å, where Zr had 6 O at 2.08 Å. At a charge of 0, with one unpaired electron and 92% of the atoms' spin on two O, it has 6 O at 1.90 to 1.96 Å, where Zr had 6 O at 2.08 Å.", "At a charge of 0, DD-RSH-CAM leaves a force of 0.9 eV/Å, net of any in the perfect cell, on an atom, so that state might gain up to some tenths of an eV by relaxing. With self-interaction taken out, the study in r²SCAN traps a hole 1.54 eV from the valence-band top, at a charge of 0. Methods can differ by half an eV or more on such a carrier, even on one structure."]}, "run_times": {"this_property": ["Our DFT code, r²SCAN DFPT permittivity and Born charges with their ground state (32 atoms, 3×3×3 k-mesh, further k-points of its own for the field's response): 20 s on 16 vCPUs (AMD EPYC).", "Our DFT code, RPA@r²SCAN dielectric matrix at one q-point with its ground state (32 atoms, 1 k-point, 1,703 empty bands, 150 eV screening cutoff): 39 s on 16 vCPUs (AMD EPYC).", "Our DFT code, DD-RSH-CAM single point (32 atoms, 3×3×3 k-mesh): 48 s on 16 vCPUs (AMD EPYC).", "Our DFT code, DD-RSH-CAM's screened stand-in single point with band energies (32 atoms, 3×3×3 k-mesh, bands at 1 k-point): 2.9 min on 16 vCPUs (Intel Xeon).", "Our DFT code, r²SCAN single point (32 atoms, 3×3×3 k-mesh): 9 s on 4 vCPUs (Intel Xeon 6975P-C).", "Our DFT code, HSE06 single point with band energies (32 atoms, 3×3×3 k-mesh, bands at 1 k-point): 1.8 min on 16 vCPUs (AMD EPYC).", "Our DFT code, r²SCAN single point with band energies (32 atoms, 54 k-points, bands at 4 k-points): 10 s on 16 vCPUs (AMD EPYC).", "Our DFT code, r²SCAN DFPT Γ-point phonons, permittivity and Born charges with their ground state (32 atoms, 3×3×3 k-mesh, further k-points of its own for the field's response): 59 s on 16 vCPUs (AMD EPYC).", "pydefect, finite-size charge corrections, 13 runs: 2 to 5 s each on 4 vCPUs, summing to 41 s.", "Its runs, timed or not, include those on the perfect crystal, and the semilocal search for the defect's structures."]}}